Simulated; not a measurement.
{"formula": "BaSiO3", "space_group": "R-3m", "property": "band gap under pressure", "method": {"name": "r²SCAN, from cells of slightly less and more volume with the shape and atoms relaxed, at 0 K", "program": "dft", "known_error": "In our tests of r²SCAN on nine mostly stiff crystals without moments, the gap's dE/d ln V was on average 1.0 eV from the measured one and its dE/dP 7 meV per GPa, though a soft crystal's error per GPa can be many times that."}, "notes": ["The remaining notes are on the crystal's structure and ground state.", "A real form can lie above another if it is made at high pressure or temperature. DFT can also misrank two forms, as r²SCAN puts rutile above anatase, and hcp Co above bcc.", "The gap in r²SCAN is typically 20 to 30% too narrow, by our tests."], "values": {"gap_slope_with_pressure_meV_per_GPa": 82.1, "gap_slope_with_log_volume_eV": -12.2, "least_direct_gap_slope_with_log_volume_eV": -12.3, "hydrostatic_bulk_modulus_GPa": 148}, "structure": {"cell": {"a": 5.552, "c": 19.967}, "sites": [["Ba", "3a", 0, 0, 0], ["Ba", "6c", 0, 0, 0.2135], ["Si", "3b", 0, 0, 0.5], ["Si", "6c", 0, 0, 0.3806], ["O", "9e", 0.5, 0, 0], ["O", "18h", 0.1413, 0.8587, 0.5583]], "relaxed_in": "r²SCAN", "starting_structure": "a calculated one from the Materials Project"}, "ground_state": {"method": "r²SCAN", "program": "dft", "energy_above_hull_meV_per_atom": 256, "band_gap_eV": 4.32, "magnetic_order": "none"}, "notes_on_the_results": {"notes": ["With 2% less and more volume (steps of 0.02 in ln V), and the shape and atoms relaxed, the pressure changes by +3.12 and −2.82 GPa, which is a bulk modulus of 148 GPa. Each 1% of volume changes a by 0.36% and c by 0.27%.", "The r²SCAN gap changes by +246 meV when squeezed and by −241 meV when stretched, so dE/d ln V is −12.18 eV and dE/dP is 82.1 meV per GPa.", "The least direct gap changes by +250 meV when squeezed and by −244 meV when stretched, so its dE/d ln V is −12.35 eV and its dE/dP is 83.2 meV per GPa.", "The remaining notes are on the crystal's structure and ground state.", "The crystal lies 256 meV per atom above another structure of this formula, one from the Materials Project in space group C2/c."]}, "run_times": {"this_property": ["r²SCAN relaxation in a fixed cell, 5 runs (15 atoms, 245 k-points): from 6 s (3 steps) to 14 s (4 steps) on 16 vCPUs (AMD EPYC), summing to 44 s.", "r²SCAN single point with band energies, 3 runs (15 atoms, 4×4×4 k-mesh, bands at 21 k-points): 8 to 9 s each on 4 vCPUs (AMD EPYC), summing to 26 s.", "Together these used 13 vCPU-minutes."]}}